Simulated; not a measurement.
{"material": "amorphous Co₈₂B₁₂Si₆", "nominal_atomic_percent": {"B": 12.0, "Co": 82.0, "Si": 6.0}, "how_its_cells_were_made": "The learned potential PET-OMat-S 1.0 cooled 4 melts of about 100 atoms (starting temperature 2500 to 2700 K) at 68 to 73 K/ps, with its pressure corrected to DFT's, to 45% of their starting temperature, and then to 300 K in a few ps. VASP, in r²SCAN at one k-point, with collinear spin from a ferromagnetic start, then relaxed each glass's atoms and volume at 0 K. So fast a quench leaves more disorder than a real glass has, and the composition may really crystallise or unmix.", "cell": "Number 2 of 4. One cell's values scatter about the glass's.", "atoms_in_the_cell": {"B": 12, "Co": 82, "Si": 6}, "structure": {"method": "A learned potential's quench, relaxed in r²SCAN by VASP.", "cubic_cell_side_angstrom": 10.089, "positions_angstrom": {"B": [[6.61, 4.08, 2.01], [6.17, 6.58, 5.17], [3.09, 9.99, 8.23], [6.24, 5.4, 8.61], [1.62, 5.53, 1.53], [0.86, 7.9, 8.2], [3.38, 7.41, 10.07], [3.59, 4.33, 4.74], [6.58, 2.19, 8.81], [7.88, 9.08, 2.57], [8.62, 7.35, 0.07], [0.32, 7.73, 9.94]], "Co": [[6.95, 8.13, 6.2], [8.66, 1.54, 8.93], [2.84, 1.08, 10.01], [6.96, 8.34, 0.76], [9.65, 4.86, 6.69], [1.65, 1.64, 1.96], [6.96, 1.83, 6.91], [4.63, 6.35, 3.76], [4.34, 9.36, 3.68], [7.45, 5.81, 6.8], [3.59, 5.56, 1.19], [1.74, 3.86, 0.42], [5.21, 6.45, 7.2], [1.48, 4.15, 5.43], [5.33, 6.89, 9.73], [6.41, 7.99, 3.57], [9.48, 0.47, 2.93], [1.8, 8.4, 5.9], [7.82, 3.71, 5.75], [5.39, 4.7, 5.52], [0.36, 0.24, 0.5], [7.49, 2.97, 0.42], [5.49, 3.71, 7.69], [0.91, 0.01, 7.77], [3.58, 3.19, 9.14], [5.93, 2.21, 2.09], [1.39, 4.08, 8.14], [7.74, 3.87, 8.19], [4.58, 8.03, 5.52], [9.39, 6.41, 8.46], [0.83, 2.05, 9.19], [2.5, 1.83, 7.61], [9.87, 2.39, 6.88], [2.63, 7.76, 3.78], [0.24, 2.31, 4.14], [9.55, 4.02, 9.5], [9.5, 8.5, 1.54], [6.82, 0.48, 3.42], [9.56, 7.99, 6.61], [0.74, 6.38, 5.07], [3.76, 5.46, 8.75], [8.45, 6.76, 4.81], [5.45, 4.24, 0.2], [7.23, 7.63, 8.47], [5.46, 9.91, 1.66], [8.13, 2.64, 3.05], [6.24, 2.65, 4.49], [4.79, 1.21, 7.9], [8.59, 4.55, 1.95], [3.41, 10.06, 6.16], [0.2, 0.14, 5.49], [1.79, 6.3, 9.53], [7.9, 0.58, 1.04], [2.46, 5.37, 3.39], [5.87, 0.17, 5.57], [3.21, 7.84, 7.83], [9.05, 9.07, 9.1], [0.31, 8.48, 3.85], [4.35, 2.38, 5.83], [6.77, 0.0, 8.98], [0.76, 3.93, 2.57], [0.19, 6.33, 2.93], [1.48, 6.19, 7.21], [4.38, 7.81, 1.79], [1.79, 7.54, 1.58], [8.35, 10.03, 7.0], [9.67, 2.37, 1.19], [3.19, 6.18, 5.69], [8.3, 9.19, 4.67], [2.03, 0.17, 3.81], [5.27, 1.58, 0.05], [2.69, 2.86, 3.69], [1.97, 8.87, 9.61], [4.43, 9.27, 9.72], [5.97, 6.06, 1.8], [8.1, 6.86, 2.3], [4.77, 4.11, 3.06], [7.57, 5.61, 0.0], [6.98, 5.11, 3.79], [9.94, 5.92, 0.71], [9.35, 4.57, 4.25], [3.34, 4.17, 6.88]], "Si": [[4.43, 1.44, 3.65], [1.92, 1.73, 5.52], [8.33, 1.42, 5.06], [5.25, 8.97, 7.57], [2.87, 9.63, 1.69], [3.68, 2.87, 1.43]]}}, "density": {"method": "The volume that VASP's r²SCAN gave after the learned potential's quench.", "known_error": "Against 31 measured amorphous metals it was 3% high on average, and its root-mean-square error in a change was 9%.", "g_per_cm3": 8.3}}